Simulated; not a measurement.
{"formula": "Ca6Pb2NCl", "space_group": "Fm-3m", "property": "spin–orbit splittings at the band edges", "method": {"name": "r²SCAN with spin–orbit coupling", "program": "dft", "known_error": "In our tests on 11 semiconductors with no atom heavier than tellurium, r²SCAN's split-off energies were typically 5% under the measured ones (in Carrier and Wei, arXiv:cond-mat/0403409), while its gaps are usually too narrow, and its spin splittings have had only one test against measurement (Sakano et al., arXiv:1205.3005)."}, "notes": ["The bands, and so the gap, were made self-consistent with spin–orbit coupling, with no atom moved.", "The remaining notes are on the crystal's structure and ground state.", "Without spin–orbit coupling, the gap in r²SCAN+rVV10 of a compound of Pb, Bi or Po can be far wider than the real one, as it is in PbTe and Bi₂Te₃.", "With spin–orbit coupling a gap in r²SCAN+rVV10 is usually too narrow, so it needn't be nearer the real one than the gap without."], "structure": {"cell": {"a": 10.133}, "sites": [["Ca", "24e", 0.2317, 0, 0], ["Pb", "8c", 0.25, 0.25, 0.25], ["N", "4a", 0, 0, 0], ["Cl", "4b", 0.5, 0.5, 0.5]], "relaxed_in": "r²SCAN+rVV10", "starting_structure": "a calculated one from the Alexandria database"}, "values": {"r²SCAN_gap_without_the_coupling_eV": 0.31, "r²SCAN_gap_with_the_coupling_eV": 0.0}, "ground_state": {"method": "r²SCAN+rVV10", "program": "dft", "energy_above_hull_meV_per_atom": 4, "magnetic_order": "none"}, "notes_on_the_results": {"notes": ["With the coupling any gap is under 0.05 eV in this functional, so there are no band edges to tell of.", "HSE06 with the coupling keeps a gap, of 0.10 eV."]}, "run_times": {"this_property": ["r²SCAN single point, 2 runs (10 atoms): 9 s (4×4×4 k-mesh) and 11 s (6×6×6 k-mesh) on 4 vCPUs (Intel Xeon).", "r²SCAN single point with band energies, 3 runs (10 atoms, 5×5×5 k-mesh): from 10 s (bands at 2 k-points) to 22 s (bands at 32 k-points) on 4 vCPUs (Intel Xeon), summing to 42 s.", "r²SCAN+SOC single point with band energies (10 atoms, 4×4×4 k-mesh, with a search for the band edges over many further k-points): 23 s on 16 vCPUs (Intel Xeon).", "Together these used 10 vCPU-minutes."]}}